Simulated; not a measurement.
{"formula": "Na2AlSi3O8(OH)", "space_group": "P-1", "property": "band gap", "method": {"name": "HSE06, without phonons or spin–orbit coupling, but for the values that name the coupling", "program": "dft"}, "notes": ["HSE06's band edges were sought on its k-mesh, at points where the ground state's bands lie at or near their edges, and where its own levels pointed to a narrower gap. So a place that symmetry doesn't fix is usually taken from those bands, and is only rough.", "Coordinates of k are in the reciprocal axes of the conventional cell."], "values": {"band_gap_eV": 6.52, "gap_type": "indirect, but nearly direct", "valence_top_at": "near k = (0.33, 0.11, 0.08)", "conduction_bottom_at": "Γ", "least_direct_gap_eV": 6.54, "least_direct_gap_at": "Γ", "band_gap_with_spin_orbit_eV": 6.52}, "structure": {"cell": {"a": 7.184, "b": 7.265, "c": 8.646, "alpha": 80.21, "beta": 79.17, "gamma": 64.34}, "sites": [["Na", "2i", 0.1151, 0.215, 0.0545], ["Na", "2i", 0.2615, 0.4132, 0.4429], ["Al", "2i", 0.4545, 0.8038, 0.8528], ["H", "2i", 0.0866, 0.4337, 0.7498], ["Si", "2i", 0.0823, 0.0941, 0.6939], ["Si", "2i", 0.3068, 0.9453, 0.3636], ["Si", "2i", 0.3934, 0.4021, 0.813], ["O", "2i", 0.0266, 0.331, 0.6472], ["O", "2i", 0.126, 0.9558, 0.269], ["O", "2i", 0.1397, 0.4997, 0.8195], ["O", "2i", 0.2018, 0.9977, 0.8502], ["O", "2i", 0.2309, 0.9543, 0.5504], ["O", "2i", 0.3649, 0.1334, 0.2869], ["O", "2i", 0.4567, 0.2371, 0.9653], ["O", "2i", 0.4771, 0.5764, 0.7958], ["O", "2i", 0.4942, 0.278, 0.6524]], "relaxed_in": "r²SCAN", "starting_structure": "a measured one from the Crystallography Open Database"}, "ground_state": {"method": "r²SCAN", "program": "dft", "energy_above_hull_meV_per_atom": 0, "band_gap_eV": 5.39, "magnetic_order": "none"}, "notes_on_the_results": {"notes": ["At their nearest, the two edges' k-points lie 0.29 Å⁻¹ apart.", "Spin–orbit coupling doesn't change the gap in r²SCAN on this structure, and so is taken not to change HSE06's."], "on_the_method": {"known_error": "In our tests on 19 crystals other than halides to which it gave over 6 eV, HSE06 missed the measured gap, mostly an edge of absorption, by 0.65 eV on average, and was usually too narrow."}}, "run_times": {"this_property": ["HSE06 single point with band energies (32 atoms, 18 k-points, bands at 7 k-points): 45 s on 16 vCPUs (AMD EPYC).", "r²SCAN+SOC single point with band energies (32 atoms, 36 k-points, with a search for the band edges over many further k-points): 28 s on 16 vCPUs (AMD EPYC).", "Together these used 19 vCPU-minutes.", "Of these, the runs added for a study of the band edges with spin–orbit coupling (methods run: r²SCAN+SOC) used 7.5 vCPU-minutes.", "A calculation may also rest on runs that weren't added for it."]}}